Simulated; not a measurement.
{"formula": "NH4PO2N2H4", "space_group": "P2_1/c", "property": "band gap", "method": {"name": "HSE06, without phonons or spin–orbit coupling, but for the values that name the coupling", "program": "dft", "known_error": "In our tests on crystals of molecules or rare-gas atoms, HSE06's gap was 2 to 4.6 eV narrower than our G₀W₀'s and 3.8 narrower than one measured band gap, though 0.3 above one edge of absorption."}, "structure": {"cell": {"a": 6.895, "b": 8.223, "c": 8.935, "beta": 112.26}, "sites": [["P", "4e", 0.2043, 0.1621, 0.4272], ["O", "4e", 0.0283, 0.7037, 0.1319], ["O", "4e", 0.3444, 0.1937, 0.9379], ["N", "4e", 0.2304, 0.0299, 0.2958], ["N", "4e", 0.2396, 0.6307, 0.4597], ["N", "4e", 0.2947, 0.0724, 0.6085], ["H", "4e", 0.1274, 0.5641, 0.7601], ["H", "4e", 0.1579, 0.6789, 0.5254], ["H", "4e", 0.1614, 0.6607, 0.3388], ["H", "4e", 0.2096, 0.5276, 0.1144], ["H", "4e", 0.2527, 0.5054, 0.469], ["H", "4e", 0.3088, 0.1472, 0.7033], ["H", "4e", 0.381, -0.0085, 0.3222], ["H", "4e", 0.3927, 0.6751, 0.5002]], "relaxed_in": "r²SCAN+rVV10", "starting_structure": "a calculated one from the Materials Project"}, "values": {"band_gap_eV": 6.35, "gap_type": "direct", "valence_top_at": "Γ", "conduction_bottom_at": "Γ", "least_direct_gap_eV": 6.35, "band_gap_with_spin_orbit_eV": 6.35}, "ground_state": {"method": "r²SCAN+rVV10", "program": "dft", "energy_above_hull_meV_per_atom": 0, "band_gap_eV": 5.11, "magnetic_order": "none"}, "notes_on_the_results": {"notes": ["Spin–orbit coupling doesn't change the gap in r²SCAN on this structure, and so is taken not to change HSE06's."]}, "run_times": {"this_property": ["HSE06 single point with band energies (56 atoms, 20 k-points, bands at 7 k-points): 25 s on 16 vCPUs (AMD EPYC).", "r²SCAN single point, 2 runs (56 atoms): 7 s (24 k-points) and 12 s (90 k-points) on 16 vCPUs (AMD EPYC).", "r²SCAN single point with band energies, 2 runs (56 atoms, 24 k-points): 9 s (bands at 13 k-points) and 18 s (bands at 75 k-points) on 16 vCPUs (AMD EPYC).", "r²SCAN+SOC single point with band energies (56 atoms, 24 k-points, with a search for the band edges over many further k-points): 22 s on 16 vCPUs (AMD EPYC).", "Together these used 25 vCPU-minutes.", "Of these, the runs added for a study of the band edges with spin–orbit coupling (methods run: r²SCAN, r²SCAN+SOC) used 18 vCPU-minutes.", "A calculation may also rest on runs that weren't added for it."]}}